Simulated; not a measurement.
{"formula": "CuMn2InSe4", "space_group": "I-42m", "property": "phonon spectrum", "method": {"name": "harmonic phonons by finite displacements in r²SCAN+rVV10", "program": "The DFT code for the forces and phonopy 4.13 for the interpolation, with our own scripts for the force constants and sums", "known_error": "In our tests of r²SCAN on magnetic insulators, mostly with a U, the highest optical frequency at Γ, without any longitudinal shift, was typically 1% from the measured one and at worst 35% (17 crystals), and the entropy, which lacks the spins' part, up to 22% too low (4)."}, "notes": ["The force constants are from frozen waves at 4 distinct wavevectors, on a superlattice that is at least 11 Å across.", "The LO–TO splitting is from Born charges and ε∞ found by perturbation theory with PBEsol+U, on the crystal as relaxed in PBEsol+U, with a U of 3.9 eV on Mn, so the longitudinal modes and the highest frequency are less sure than the rest.", "The optical frequencies at Γ are without the shift of the longitudinal modes.", "The sums over the modes are given whether or not the crystal survives to each temperature, and leave out anharmonicity, thermal expansion and the spins' part.", "An instability between the calculated wavevectors could be missed, as could a weak one to a uniform strain.", "The Debye temperature is that of a Debye spectrum with the same mean frequency, and can lie far from the usual one, which rests on the sound waves.", "The dispersion's lines are in the reciprocal axes of the conventional cell, and run from Γ up to the wave that doubles the primitive cell. A point with * is interpolated, which is least sure for the lowest branches, and can make a real mode imaginary. At ζ = 0 the longitudinal modes have their shift for that direction.", "Wavevectors q are in the reciprocal axes of the conventional cell.", "The remaining notes are on the crystal's structure and ground state.", "Without a U, the gap in r²SCAN+rVV10 of a compound with moments on an open d shell can be several times too narrow.", "r²SCAN+rVV10 can choose the wrong magnetic order, or give one to a crystal that really has none."], "caution": "Some of these results are doubtful; see the notes after them.", "values": {"has_imaginary_modes": false, "highest_frequency_cm-1": 244, "optical_frequencies_at_gamma_cm-1": [56, 56, 65, 72, 72, 80, 158, 158, 165, 170, 173, 183, 202, 202, 212, 219, 220, 220, 225, 225, 233], "highest_longitudinal_frequency_at_gamma_cm-1": 244, "frequencies_at_zone_boundary_cm-1": {"q = (1/2, 1/2, 0)": [38, 40, 41, 47, 50, 52, 64, 78, 125, 135, 139, 149, 177, 186, 188, 206, 207, 209, 219, 224, 225, 225, 226, 236], "q = (0, 0, 1)": [43, 43, 53, 53, 56, 56, 56, 67, 94, 118, 162, 162, 179, 184, 186, 204, 204, 218, 221, 221, 224, 224, 227, 243], "q = (1/2, 0, 1/2)": [44, 46, 56, 57, 60, 61, 77, 78, 109, 115, 145, 152, 177, 180, 182, 201, 214, 215, 217, 218, 226, 227, 236, 236]}, "dispersion_cm-1": {"(ζ, 0, 0)": {"ζ = 0": [0, 0, 0, 56, 56, 65, 72, 72, 80, 158, 158, 165, 170, 173, 183, 202, 210, 212, 219, 220, 220, 225, 233, 241], "ζ = 1/4*": [28, 31, 51, 56, 61, 65, 67, 70, 80, 145, 150, 163, 177, 178, 178, 202, 212, 214, 217, 220, 220, 226, 233, 240], "ζ = 1/2*": [44, 49, 50, 52, 66, 66, 75, 76, 103, 125, 134, 161, 173, 181, 183, 201, 214, 216, 216, 223, 223, 226, 234, 237], "ζ = 3/4*": [48, 49, 52, 54, 59, 61, 64, 71, 103, 120, 144, 162, 175, 183, 185, 203, 210, 215, 219, 225, 226, 227, 229, 236], "ζ = 1": [43, 43, 53, 53, 56, 56, 56, 67, 94, 118, 162, 162, 179, 184, 186, 204, 204, 218, 221, 221, 224, 224, 227, 243]}, "(ζ, ζ, 0)": {"ζ = 0": [0, 0, 0, 56, 56, 65, 72, 72, 80, 158, 158, 165, 170, 173, 183, 202, 210, 212, 219, 220, 220, 225, 233, 241], "ζ = 1/8*": [17, 24, 39, 57, 59, 66, 66, 71, 80, 150, 154, 164, 176, 176, 180, 203, 208, 214, 219, 220, 220, 225, 233, 240], "ζ = 1/4*": [30, 45, 52, 57, 57, 64, 70, 74, 81, 141, 149, 160, 177, 180, 181, 206, 206, 214, 220, 221, 221, 225, 231, 238], "ζ = 3/8*": [38, 42, 49, 50, 55, 59, 60, 77, 106, 139, 146, 150, 177, 184, 185, 205, 207, 213, 219, 223, 223, 225, 228, 236], "ζ = 1/2": [38, 40, 41, 47, 50, 52, 64, 78, 125, 135, 139, 149, 177, 186, 188, 206, 207, 209, 219, 224, 225, 225, 226, 236]}, "(0, 0, ζ)": {"ζ = 0": [0, 0, 0, 56, 56, 66, 72, 72, 80, 158, 158, 168, 170, 173, 183, 202, 202, 214, 220, 220, 225, 225, 233, 244], "ζ = 1/4*": [15, 15, 28, 56, 56, 65, 69, 69, 78, 159, 159, 161, 172, 175, 186, 202, 202, 214, 220, 220, 225, 225, 232, 244], "ζ = 1/2*": [28, 28, 54, 56, 56, 62, 64, 64, 74, 147, 160, 160, 175, 178, 188, 203, 203, 216, 220, 220, 225, 225, 230, 243], "ζ = 3/4*": [38, 38, 54, 54, 58, 59, 59, 69, 79, 130, 162, 162, 178, 181, 188, 203, 203, 217, 221, 221, 225, 225, 228, 243], "ζ = 1": [43, 43, 53, 53, 56, 56, 56, 67, 94, 118, 162, 162, 179, 184, 186, 204, 204, 218, 221, 221, 224, 224, 227, 243]}}, "density_of_states": {"bin_width_cm-1": 20, "percent_of_modes": [0, 3, 19, 12, 1, 2, 5, 8, 6, 7, 16, 21, 0]}, "mean_frequency_cm-1": 146, "mean_frequency_by_element_cm-1": {"Cu": 116, "Mn": 164, "In": 122, "Se": 150}, "debye_temperature_of_the_mean_frequency_K": 280, "widest_gap_cm-1": 12, "branch_groups": [{"branches": 15, "range_cm-1": [0, 189], "kinetic_energy_percent": {"Se": 50, "Cu": 20, "Mn": 17, "In": 13}}, {"branches": 9, "range_cm-1": [201, 244], "kinetic_energy_percent": {"Se": 50, "Mn": 38, "In": 12}}], "zero_point_energy_meV_per_atom": 27.2, "vibrational_free_energy_meV_per_atom": {"50 K": 26, "100 K": 20, "200 K": -3, "298 K": -38, "600 K": -188, "1000 K": -446}, "vibrational_entropy_J_per_K_mol_atoms": {"50 K": 6.2, "100 K": 15.3, "200 K": 29.2, "298 K": 38.5, "600 K": 55.5, "1000 K": 68.1}, "isochoric_heat_capacity_J_per_K_mol_atoms": {"50 K": 9.3, "100 K": 17.1, "200 K": 22.4, "298 K": 23.7, "600 K": 24.6, "1000 K": 24.8}, "isochoric_specific_heat_at_298_K_J_per_g_K": 0.314, "mean_on_site_force_constant_N_per_m": {"Cu": 62, "Mn": 106, "In": 137, "Se": 128}, "rms_displacement_along_one_axis_at_298_K_Å": {"Cu": 0.146, "Mn": 0.128, "In": 0.12, "Se": 0.117}, "rms_displacement_along_one_axis_at_0_K_Å": {"Cu": 0.056, "Mn": 0.052, "In": 0.043, "Se": 0.045}, "rms_displacement_by_axis_at_298_K_Å": {"Cu": {"c": 0.148, "perpendicular to c": 0.145}, "Mn": {"c": 0.122, "perpendicular to c": 0.131}, "In": {"c": 0.121, "perpendicular to c": 0.12}, "Se": {"c": 0.117, "perpendicular to c": 0.116}}}, "structure": {"cell": {"a": 5.783, "c": 11.627}, "sites": [["Cu", "2a", 0, 0, 0], ["Mn", "4d", 0, 0.5, 0.25], ["In", "2b", 0, 0, 0.5], ["Se", "8i", 0.2359, 0.2359, 0.1246]], "relaxed_in": "r²SCAN+rVV10", "starting_structure": "a calculated one from the Alexandria database"}, "ground_state": {"method": "r²SCAN+rVV10", "program": "dft", "energy_above_hull_meV_per_atom": 17, "magnetic_order": "antiferromagnetic"}, "notes_on_the_results": {"notes": ["Those differ slightly, which adds to the error of any difference between the runs, and can by itself fail a check.", "The zone's boundary is listed only where a wave doubles the cell. The softest mode there has 46% of its kinetic energy on Se, 20% on Cu, 20% on In and 14% on Mn. Cu moves furthest.", "The forces are those of its calculated antiferromagnetic order at 0 K."]}, "run_times": {"this_property": ["r²SCAN+rVV10 single point (8 atoms, 128 k-points, spin-polarised): 41 s on 4 vCPUs (AMD EPYC).", "r²SCAN+rVV10 single point, 34 runs (spin-polarised): from 20 s (8 atoms, 128 k-points) to 56 s (16 atoms, 64 k-points) on 16 vCPUs, summing to 23 min.", "PBEsol+U single point, 3 runs (8 atoms, spin-polarised): from 13 s (75 k-points) to 22 s (256 k-points) on 4 vCPUs (AMD EPYC), summing to 55 s.", "PBEsol+U relaxation (8 atoms, 5×5×5 k-mesh, spin-polarised, 5 steps): 29 s on 4 vCPUs (AMD EPYC).", "PBEsol+U single point with band energies (8 atoms, 200 k-points, bands at 97 k-points, spin-polarised): 21 s on 16 vCPUs (AMD EPYC).", "PBEsol+U single point with band energies (8 atoms, 200 k-points, bands at 3 k-points, spin-polarised): 19 s on 4 vCPUs (AMD EPYC).", "PBEsol+U DFPT permittivity and Born charges with their ground state (8 atoms, 200 k-points, 800-point k-mesh for the field's response in a reduced basis, spin-polarised): 6.2 min on 16 vCPUs (AMD EPYC).", "PBEsol+U DFPT permittivity and Born charges with their ground state (8 atoms, 800 k-points, further k-points of its own for the field's response, spin-polarised): 2.4 min on 16 vCPUs (AMD EPYC).", "phonopy, phonon spectrum and thermal properties from given force constants (8 atoms): 2 s on 4 vCPUs (AMD EPYC).", "phonopy, phonon density of states from given force constants (8 atoms): 1 s on 4 vCPUs (AMD EPYC).", "phonopy, phonon dispersion from given force constants (8 atoms): 2 s on 4 vCPUs (AMD EPYC).", "Together these used 8.6 vCPU-hours."]}}